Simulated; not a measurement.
{"formula": "Fe3RhPd2", "space_group": "Cmmm", "property": "magnetic ground state among collinear orders", "method": {"name": "r²SCAN", "program": "dft", "known_error": "On metals of V to Ni other than oxides and halides in our tests, it told rightly whether a magnet has a net moment or is an antiferromagnet in 82 of 96, made strong magnets' net moments 14% too large on average, and gave moments to 13 of 22 that have no magnetic order. Its competing phases and elements may have used any of our builds. Put on one zero, their energies agreed within 0.13 meV per atom in nine of ten, but about one magnetic run in fifty ended in another state."}, "notes": ["The moments are spins alone, and a site's is that within a sphere whose radius is about 0.4 of its atom's shortest bond.", "A label such as Fe1 counts that element's sites, in the structure's order.", "Moments that are too large can reverse the polarisation's sign, as they do in iron.", "r²SCAN puts the magnetic metals Cr, Fe and Co too low in energy beside many of their compounds, so one that has been made can seem unstable, most of all where that element is among its competing phases.", "In our tests r²SCAN made most magnetic metals' net moments too large, a few by over half. A weak moment can be several times too large, and even a large one may not be real."], "caution": "Some of these results are doubtful; see the notes after them.", "structure": {"cell": {"a": 3.926, "b": 11.714, "c": 3.556}, "sites": [["Fe", "2a", 0, 0, 0], ["Fe", "4i", 0, 0.3374, 0], ["Rh", "2c", 0.5, 0, 0.5], ["Pd", "4j", 0, 0.1685, 0.5]], "relaxed_in": "r²SCAN", "starting_structure": "a calculated one from the Alexandria database"}, "values": {"magnetic_order": "ferromagnetic", "kind_of_order_is_decided_in_this_method": true, "net_moment_μB_per_formula_unit": 11.27, "magnetisation_T": 1.61, "site_moments_μB": {"Fe1": 3.31, "Fe2": 3.34, "Rh": 0.9, "Pd": 0.39}, "spin_polarisation_at_fermi_level_percent": -68, "list_of_orders": [{"order": "parallel spins", "energy_meV_per_magnetic_atom": 0}, {"order": "spins opposed in all of the Fe1–Fe2 pairs at 2.73 Å, all of the Fe2–Fe2 pairs at 2.84 Å, all of the Fe1–Fe1 pairs at 3.55 Å and none of the Fe1–Fe2 pairs at 3.95 Å", "energy_meV_per_magnetic_atom": 50}, {"order": "spins opposed in half of the Fe1–Fe2 pairs at 2.73 Å, half of the Fe2–Fe2 pairs at 2.84 Å, none of the Fe1–Fe1 pairs at 3.55 Å and all of the Fe1–Fe2 pairs at 3.95 Å", "energy_meV_per_magnetic_atom": 52}]}, "ground_state": {"method": "r²SCAN", "program": "dft", "energy_above_hull_meV_per_atom": 59}, "notes_on_the_results": {"notes": ["By their coarse meshes of k-points, the list's energies can be several meV off.", "The polarisation is averaged over about 0.1 eV, and is negative since it favours the minority spin.", "This is the lowest state found from 16 collinear starts. The list's distances and energies, per Fe, are from rougher runs with fewer k-points, on the structure relaxed from parallel spins. With the two compared states relaxed and with the full k-points, the best other state (spins opposed in half of the Fe1–Fe2 pairs at 2.73 Å, half of Fe2–Fe2 at 2.84 Å, none of Fe1–Fe1 at 3.55 Å and all of Fe1–Fe2 at 3.95 Å) lies 39 meV per Fe higher. The list leaves out further states, from +81 up.", "The ground state leaves out spin–orbit coupling, which is strong on Rh, and can change or remove the moments, and with them the order and any gap."]}}